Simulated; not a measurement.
{"formula": "Y3Rh4B4C3", "space_group": "I4/mmm", "property": "Bader charges", "method": {"name": "r²SCAN, with Bader's analysis of the density", "program": "our DFT code", "known_error": "In our tests on over 100 crystals, our DFT code's and VASP's mean charges of an element differed by 0.01 e in the median, and by about 0.3 e at most, in perchlorates, where our DFT code's match a calculation with all the electrons."}, "notes": ["Sites are numbered by element in the order of the structure's list, and are given only where an element's atoms differ by 0.05 e or more.", "A Bader charge is not an oxidation state: in a salt it's usually smaller, and in an alloy it also counts how the atoms share the space.", "Our own script averages the atoms' charges, and gives any maximum of the density on a bond between two like atoms of a non-metal or metalloid to those atoms.", "Electrons between the atoms, as in an electride, count as an atom's unless the density has a maximum there."], "values": {"mean_charges_e": {"Y": 1.91, "Rh": -0.47, "B": 0.77, "C": -2.31}, "charges_of_unlike_sites_e": {"C1": -2.48, "C2": -2.23}, "mean_basin_volumes_Å3": {"Y": 13.8, "Rh": 16.3, "B": 5.6, "C": 16.9}}, "structure": {"cell": {"a": 3.727, "c": 25.872}, "sites": [["Y", "2a", 0, 0, 0], ["Y", "4e", 0, 0, 0.298], ["Rh", "8g", 0, 0.5, 0.1015], ["B", "4e", 0, 0, 0.1475], ["B", "4e", 0, 0, 0.4424], ["C", "2b", 0, 0, 0.5], ["C", "4e", 0, 0, 0.2054]], "relaxed_in": "r²SCAN", "starting_structure": "a calculated one from the Open Quantum Materials Database"}, "ground_state": {"method": "r²SCAN", "program": "our DFT code", "energy_above_hull_meV_per_atom": 29, "magnetic_order": "none"}, "run_times": {"this_property": ["Our DFT code, r²SCAN single point with Bader charges (14 atoms, 484 k-points): 35 s on 4 vCPUs (AMD EPYC)."]}}